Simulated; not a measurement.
{"formula": "Ti2Mn3Ru", "space_group": "P6_3/mmc", "property": "magnetic ground state among collinear orders", "method": {"name": "r²SCAN", "program": "dft", "known_error": "On metals of V to Ni other than oxides and halides in our tests, it told rightly whether a magnet has a net moment or is an antiferromagnet in 82 of 96, made strong magnets' net moments 14% too large on average, and gave moments to 13 of 22 that have no magnetic order. Its competing phases and elements may have used any of our builds. Put on one zero, their energies agreed within 0.13 meV per atom in nine of ten, but about one magnetic run in fifty ended in another state."}, "notes": ["The moments are spins alone, and a site's is that within a sphere whose radius is about 0.4 of its atom's shortest bond.", "Plain r²SCAN's moments in the antiferromagnetic metals that we tested were about right where the measured ones are large, but 1 to 2 μB too high where those are about 2 μB or less. Plain r²SCAN also gives moments, small or large, to many metals that have no magnetic order."], "caution": "Some of these results are doubtful; see the notes after them.", "values": {"magnetic_order": "antiferromagnetic", "kind_of_order_is_decided_in_this_method": true, "net_moment_μB_per_formula_unit": 0.0, "site_moments_μB": {"Ti": [0.47, -0.47], "Mn": [2.61, -2.61], "Ru": [0.1, -0.1]}, "list_of_orders": [{"order": "the ground state's order (spins opposed in 2/3 of the Mn–Mn pairs at 2.42 Å, none at 2.52 Å, 2/3 of the Mn–Ti pairs at 2.86 Å and 1/3 of the Mn–Mn pairs at 4.27 Å)", "energy_meV_per_magnetic_atom": -12.6}, {"order": "Mn opposed to Ti (spins opposed in none of the Mn–Mn pairs at 2.42 Å, none at 2.52 Å, all of the Mn–Ti pairs at 2.86 Å and none of the Mn–Mn pairs at 4.27 Å) (1.0 μB on Ti)", "energy_meV_per_magnetic_atom": 0}, {"order": "spins opposed in 2/3 of the Mn–Mn pairs at 2.42 Å, 2/3 at 2.52 Å, 2/3 of the Mn–Ti pairs at 2.86 Å and 2/3 of the Mn–Mn pairs at 4.27 Å", "energy_meV_per_magnetic_atom": 6.8}]}, "structure": {"cell": {"a": 4.899, "c": 8.155}, "sites": [["Ti", "4f", "1/3", "2/3", 0.0682], ["Mn", "6h", 0.8272, 0.6544, 0.25], ["Ru", "2a", 0, 0, 0]], "relaxed_in": "r²SCAN", "starting_structure": "a calculated one from the Alexandria database"}, "ground_state": {"method": "r²SCAN", "program": "dft", "energy_above_hull_meV_per_atom": 118}, "notes_on_the_results": {"notes": ["By their coarse meshes of k-points, the list's energies can be several meV off.", "Spins are opposed in 2/3 of the Mn–Mn pairs at 2.36 Å and in none at 2.54 Å.", "This is the lowest state found from 73 collinear starts. The list's distances and energies, per Mn, are from rougher runs with fewer k-points, on the structure relaxed from parallel spins. With the two compared states relaxed and with the full k-points, this state lies 54 meV per Mn below the state that parallel spins led to. Some spins of a parallel start turned over by themselves, so there is no relaxed parallel state to compare with. The list leaves out further states, from +8.0 up.", "By our own fit to the orders' energies, the couplings compete. So a non-collinear order, which this search leaves out, may be lower.", "In its magnetic order, a distortion strains the crystal by up to 1.1% and shifts atoms by up to 0.06 Å, which is averaged out in the structure that is given."]}}